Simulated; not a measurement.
{"formula": "RbAs", "space_group": "P2_12_12_1", "property": "band gap under pressure", "method": {"name": "r²SCAN+rVV10, from cells of slightly less and more volume with the shape and atoms relaxed, at 0 K", "program": "dft", "known_error": "In our tests of r²SCAN on nine mostly stiff crystals without moments, the gap's dE/d ln V was on average 1.0 eV from the measured one and its dE/dP 7 meV per GPa, though a soft crystal's error per GPa can be many times that."}, "caution": "The crystal's structure or ground state is in some doubt; see the notes after the results.", "values": {"gap_slope_with_pressure_meV_per_GPa": 69.8, "gap_slope_with_log_volume_eV": -1.27, "least_direct_gap_slope_with_log_volume_eV": -1.27, "hydrostatic_bulk_modulus_GPa": 18.2}, "structure": {"cell": {"a": 6.56, "b": 6.88, "c": 11.98}, "sites": [["Rb", "4a", 0.0959, 0.1122, 0.4153], ["Rb", "4a", 0.1723, 0.3378, 0.78], ["As", "4a", 0.0913, 0.5727, 0.5286], ["As", "4a", 0.1738, 0.1811, 0.1086]], "relaxed_in": "r²SCAN+rVV10", "starting_structure": "a measured one from the Crystallography Open Database"}, "ground_state": {"method": "r²SCAN+rVV10", "program": "dft", "energy_above_hull_meV_per_atom": 0, "band_gap_eV": 0.92, "magnetic_order": "none"}, "notes_on_the_results": {"notes": ["With 2% less and more volume (steps of 0.02 in ln V), and the shape and atoms relaxed, the pressure changes by +0.39 and −0.34 GPa, which is a bulk modulus of 18.2 GPa. Each 1% of volume changes a by 0.24%, b by 0.39% and c by 0.36%.", "The r²SCAN+rVV10 gap changes by +27 meV when squeezed and by −24 meV when stretched, so dE/d ln V is −1.27 eV and dE/dP is 69.8 meV per GPa.", "The gap stays direct, so the least direct gap has nearly the same slope.", "The remaining notes are on the crystal's structure and ground state.", "At its size, the gap in r²SCAN+rVV10 is typically 20 to 40% too narrow, by our tests, and can be under half the real one."]}, "run_times": {"this_property": ["r²SCAN+rVV10 relaxation in a fixed cell, 6 runs (16 atoms, 72 k-points): from 17 s (1 step) to 39 s (5 steps) on 16 vCPUs (AMD EPYC), summing to 2.9 min.", "r²SCAN+rVV10 single point with band energies, 3 runs (16 atoms, 48 k-points, bands at 33 k-points): 10 to 19 s each on 16 vCPUs (AMD EPYC), summing to 46 s.", "Together these used 59 vCPU-minutes."]}}